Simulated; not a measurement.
{"formula": "Pd2PtAu2", "space_group": "C2/m", "property": "Mössbauer parameters", "of": {"nucleus": "197Au"}, "method": {"name": "r²SCAN", "program": "dft", "known_error": "Those of linear gold(I) were 11 to 38% too small, and those of square-planar gold(III) up to 1.9 mm/s off, most of all where the measured one is near zero. These runs use the DFT code's usual PAW data, as the ground state did."}, "notes": ["The hyperfine field rests on the calculated magnetic order, leaves out its orbital and dipolar parts, which can be as large, and isn't given as a value. It has hardly been tested at this nucleus, and may be several times off.", "Spin–orbit coupling is left out, which can move the gradients at and beside Pt and Au. In our tests it moved some heavy elements' by next to nothing, and Bi's in Bi₂Se₃ by over half.", "The gradients are those of the magnetic state, whose order, uneven filling of the orbitals or slight distortion can give a site a gradient or an asymmetry that the structure's symmetry forbids."], "caution": "The crystal's structure or ground state is in some doubt; see the notes after the results.", "values": {"sites": {"Au": {"isomer_shift_mm_per_s": null, "quadrupole_splitting_mm_per_s": -0.56, "Vzz_1e21_V_per_m2": -5.23, "asymmetry": 0.26, "Vzz_axis": "at 46° to its shortest bond (to Pd)", "contact_hyperfine_field_T": null}}}, "structure": {"cell": {"a": 7.423, "b": 4.76, "c": 4.885, "beta": 110.58}, "sites": [["Pd", "4i", 0.3985, 0, 0.193], ["Pt", "2a", 0, 0, 0], ["Au", "4i", 0.201, 0, 0.6022]], "relaxed_in": "r²SCAN", "starting_structure": "a calculated one from the Alexandria database"}, "ground_state": {"method": "r²SCAN", "program": "dft", "energy_above_hull_meV_per_atom": 96, "magnetic_order": "ferromagnetic", "kind_of_order_is_decided_in_this_method": false}, "notes_on_the_results": {"notes": ["The parameters are for atoms at rest. Velocities are for the γ ray of 77.3 keV. The splitting has the sign of eQVzz, for the ground level's tabulated quadrupole moment Q of +547 mb (Stone, IAEA, INDC(NDS)-0833, 2021).", "At Au the isomer shift comes out as +0.55 mm/s.", "At Au the calculation gives a contact hyperfine field of −11.4 T, counted as positive along the crystal's net spin moment.", "By Löwdin's projections in the DFT code, Au's d orbitals hold 9.71 electrons, and dxy + dx²−y² − (dxz + dyz)/2 − dz² is +0.02, with z along the axis of Vzz. These counts move charge from anions to cations, so they compare only between sites with like neighbours, and to about 0.03 electron. A positive imbalance makes Vzz more positive, but uneven p orbitals, which aren't counted, often outweigh it.", "The isomer shift is against a source in Pt, from the density at the nucleus by a straight line that is fitted to the measured shifts of 12 sites. It misses those by nearly a fifth of their range, so the shift isn't given as a value.", "The remaining notes are on the crystal's structure and ground state.", "The magnetic order is undecided, since the lowest states are too close to rank with confidence. DFT often gives a metal weak moments that the real one lacks, so this one's may not be real.", "The moments vanish in a run with spin–orbit coupling, so the magnetic order that is given may exist only without it."]}, "run_times": {"this_property": ["r²SCAN single point with electric field gradients (5 atoms, 4,896 k-points, spin-polarised): 63 s on 16 vCPUs (Intel Xeon).", "r²SCAN single point with electric field gradients on a coarser k-mesh as a check (5 atoms, 2,475 k-points, spin-polarised): 35 s on 16 vCPUs (Intel Xeon).", "r²SCAN single point (5 atoms, 1,089 k-points, spin-polarised): 21 s on 16 vCPUs (AMD EPYC).", "Together these used 32 vCPU-minutes."]}}